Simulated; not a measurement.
{"formula": "In2Se2S", "space_group": "I4_1md", "property": "doping limits", "method": {"name": "r²SCAN+rVV10 supercells of the charged native defects, at one k-point, corrected for their size, and set against HSE06's band edges", "program": "VASP 6.6.1, with our DFT code for the band edges and the permittivity, and pydefect 0.10.1 for the correction", "known_error": "Where two crystals' limits differed by 0.75 eV or more, the one with the lower value had reached the higher measured carrier density in 26 of 26 p-type pairs, mostly against three oxides, and 36 of 47 n-type ones, and in wide gaps the limits can be too hopeful by 0.7 eV or more."}, "notes": ["The limits are from vacancies of In, Se and S; interstitial In, Se and S; the antisites S on In, Se on In, In on S and In on Se. Net charges are in brackets, with any spin. With its electrons paired, each is taken at its usual charges, or, if it has none, at growing charges of both signs, up to one that is too great for it, and beyond 4 only as far as its ions' full charges lead. Unpaired electrons are tried where one of those states has a level for them. A listed state needn't be the defect's stable one anywhere in the gap, and at a high charge may include carriers that the host traps beside it. The supercell has 50 atoms, and its images lie 12.0 Å apart. There, at one mean-value k-point, away from Γ, VASP relaxed 53 defect structures with PBEsol, and then, with r²SCAN+rVV10, each defect's best at each charge that it held. A relaxation stops, often at its first step in the second functional, once it is predicted to gain under 4 meV more in the first or 8 meV in the second, and that gain is counted. One that runs out of steps may have up to 50 meV left. The size correction (after Kumagai and Oba) uses a static permittivity of 7.1 to 8.3 by axis.", "A limit is the Fermi level at which the first of these native defects costs nothing, and says nothing of whether a dopant dissolves or is shallow.", "The remaining notes are on the crystal's structure and ground state.", "The gap in r²SCAN+rVV10 is typically 20 to 30% too narrow, by our tests."], "caution": "Some of these results are doubtful; see the notes after them.", "structure": {"cell": {"a": 7.421, "c": 11.952}, "sites": [["In", "8b", 0, 0.2388, 0], ["Se", "8b", 0, 0.24, 0.2171], ["S", "4a", 0, 0, 0.6297]], "relaxed_in": "r²SCAN+rVV10", "starting_structure": "a calculated one from the Alexandria database"}, "values": {"host_band_gap_eV": 2.35, "p_type_limit_above_valence_band_eV": null, "n_type_limit_below_conduction_band_eV": null, "growth_for_these_limits": "the best for each doping"}, "ground_state": {"method": "r²SCAN+rVV10", "program": "our DFT code", "energy_above_hull_meV_per_atom": 86, "magnetic_order": "none"}, "notes_on_the_results": {"notes": ["Aligned by the mean electrostatic potential, HSE06's valence-band top lies 0.29 eV below r²SCAN+rVV10's, and its conduction-band bottom 0.24 eV above r²SCAN+rVV10's, whose gap is 1.83 eV with the supercell's settings. The chemical potentials are bounded by the crystal's competing phases, calculated in our DFT code with r²SCAN+rVV10 at 0 K. Any lower form of its own formula is ignored. These energies put the crystal 86 meV per atom above its competing phases of other formulas, so it is taken as level with them, which narrows the chemical potentials' range or fixes them. No growth is in equilibrium with so unstable a crystal. Its own atoms' chemical potentials are on average 0.09 eV higher than those that are used, and one element's may be many times that, which could shift a limit either way.", "p-type limit: not settled, since the whole cell rearranged around the S vacancy (2+) and S on In (3+), which might pin first. The structures that did settle put it at 0.11 eV or more, counted from the valence-band top into the gap. With the Fermi level at that value, interstitial In (3+) costs nothing. This is with chemical potentials, counted from the elements at 0 K, of −1.69 eV for In, 0.00 eV for Se and −0.16 eV for S, in equilibrium with elemental Se, solid In₂S₃ from the Materials Project and solid In₂Se₃ (structure by analogy). The limit depends on how stable solid In₂Se₃ really is, for which only a predicted structure was used.", "In that growth, with the Fermi level at the valence-band top, the formation energies, in the order in which the donors would pin it, are −0.32 eV for interstitial In (3+), −0.07 eV for interstitial In (2+, spin 1/2), 0.29 eV for interstitial In (+), 0.64 eV for the Se vacancy (2+), 1.45 eV for In on Se (3+), 1.36 eV for In on S (2+, spin 1/2), 0.71 eV for Se on In (+), 1.47 eV for S on In (2+, spin 1/2), 2.48 eV for In on S (3+), 2.00 eV for In on Se (2+, spin 1/2), 1.26 eV for S on In (+), 1.48 eV for In on S (+) and 2.15 eV for In on Se (+). Where a defect costs more at a greater charge, by these energies it never takes that charge with the Fermi level in the gap. For a lower form of In on S (3+) and In on Se (5+) there is only a rough estimate from PBEsol, by which each would pin the Fermi level later. Interstitial In (3+) has 3 S at 2.62 to 2.75 Å and 2 Se at 2.79 Å, and 2 S atoms have moved 1.1 Å towards it.", "n-type limit: not settled, since the whole cell rearranged around In on S (3−), which might pin first. The structures that did settle put it at −0.02 eV or more, counted from the conduction-band bottom into the gap. Only with the Fermi level at that value would interstitial Se (2−) cost nothing. This is with chemical potentials, counted from the elements at 0 K, of −0.56 eV for In, −0.75 eV for Se and −0.92 eV for S, in equilibrium with solid In₂S₃ from the Materials Project, solid In₂Se₃ (structure by analogy) and solid InSe from the Materials Project. The limit depends on how stable solid In₂Se₃ really is, for which only a predicted structure was used.", "In that growth, with the Fermi level at the conduction-band bottom, the formation energies, in the order in which the acceptors would pin it, are 0.05 eV for interstitial Se (2−), 0.18 eV for interstitial S (2−), 0.39 eV for the In vacancy (3−), 0.47 eV for the S vacancy (2−), 0.64 eV for the Se vacancy (2−), 0.46 eV for the S vacancy (−, spin 1/2), 0.94 eV for the In vacancy (2−, spin 1/2), 0.78 eV for In on S (−), 0.79 eV for interstitial Se (−, spin 1/2), 2.57 eV for In on Se (3−), 1.80 eV for In on Se (2−, spin 1/2), 0.91 eV for the Se vacancy (−, spin 1/2), 1.02 eV for interstitial S (−, spin 1/2) and 1.26 eV for In on Se (−). Where a defect costs more at a greater charge, by these energies it never takes that charge with the Fermi level in the gap. Interstitial Se (2−) has 2 In at 2.59 to 2.63 Å, and one S atom has moved 2.1 Å away from it.", "Se on In (3+), Se on In (2+), In on S (5+) and In on S (4+) are left out, since each doesn't hold that charge here, and takes electrons from the valence band or from distant atoms. Whether a defect holds a charge was tested only in PBEsol or r²SCAN, so a state that is left out might be held with the Fermi level between r²SCAN's band edge and HSE06's."]}, "run_times": {"this_property": ["Our DFT code, r²SCAN single point, 2 runs (10 atoms): 5 s (3×3×3 k-mesh) and 13 s (5×5×5 k-mesh) on 4 vCPUs (Intel Xeon).", "Our DFT code, r²SCAN single point with band energies, 4 runs (10 atoms): from 9 s (3×3×3 k-mesh, bands at 8 k-points) to 32 s (3×3×3 k-mesh, bands at 42 k-points) on 4 vCPUs (Intel Xeon), summing to 72 s.", "Our DFT code, HSE06 single point with band energies (10 atoms, 3×3×3 k-mesh, bands at 2 k-points): 61 s on 16 vCPUs (AMD EPYC).", "Our DFT code, r²SCAN DFPT Γ-point phonons, permittivity and Born charges with their ground state (10 atoms, 75 k-points, further k-points of its own for the field's response): 85 s on 4 vCPUs (AMD EPYC 9R45).", "pydefect, finite-size charge corrections, 80 runs: 2 to 4 s each on 4 vCPUs, summing to 2.8 min.", "Its runs, timed or not, include those on the perfect crystal, and any on an element, but not those behind its hull of competing phases."]}}